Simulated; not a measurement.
{"formula": "HfSiS", "space_group": "P4/nmm", "property": "Bader charges", "method": {"name": "r²SCAN, with Bader's analysis of the density", "program": "our DFT code", "known_error": "In our tests on over 100 crystals, our DFT code's and VASP's mean charges of an element differed by 0.01 e in the median, and by about 0.3 e at most, in perchlorates, where our DFT code's match a calculation with all the electrons."}, "notes": ["A Bader charge is not an oxidation state: in a salt it's usually smaller, and in an alloy it also counts how the atoms share the space.", "Our own script averages the atoms' charges, and gives any maximum of the density on a bond between two like atoms of a non-metal or metalloid to those atoms.", "Electrons between the atoms, as in an electride, count as an atom's unless the density has a maximum there.", "The values leave out spin–orbit coupling."], "values": {"mean_charges_e": {"Hf": 1.85, "Si": -0.63, "S": -1.22}, "mean_basin_volumes_Å3": {"Hf": 12.6, "Si": 17.0, "S": 20.3}}, "structure": {"origin_choice": 2, "cell": {"a": 3.524, "c": 8.035}, "sites": [["Hf", "2c", 0.25, 0.25, 0.2673], ["Si", "2a", 0.75, 0.25, 0], ["S", "2c", 0.25, 0.25, 0.6214]], "relaxed_in": "r²SCAN", "starting_structure": "a measured one from the Crystallography Open Database"}, "ground_state": {"method": "r²SCAN", "program": "our DFT code", "energy_above_hull_meV_per_atom": 0, "magnetic_order": "none"}, "run_times": {"this_property": ["Our DFT code, r²SCAN single point with Bader charges (6 atoms, 864 k-points): 10 s on 4 vCPUs (AMD EPYC)."]}}